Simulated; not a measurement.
{"fragment": "H2", "formula": "H2", "covered_by": "Cl*, 7 in the cell, or 6.9 a nm²", "face": "Ru(0001)", "about": "Part of a network of reactions for the thermal atomic layer deposition of Ru on itself. The slab was cut from the crystal at rev-vdW-DF2's lattice (a = 2.711, c = 4.276 Å), and is 6.4 Å thick, with its lowest 50% of atoms held. In rev-vdW-DF2's tests of this slab with Cl, CO and an adatom, a finer k-mesh than the energies' moved an energy of adsorption by up to 0.01 eV (0.5%), a wider cell (where the site was the same) by 0.01 eV (0.6%), and more held layers by 0.07 eV (3.3%), where the percentages are of those energies' mean size.", "method": "Plane-wave PAW DFT in our DFT code. rev-vdW-DF2 made the structures and vibrations, from starts that learned potentials proposed, and r²SCAN+rVV10, optB88-vdW and RPBE are single points on those structures. optB88-vdW is close kin to rev-vdW-DF2, so their agreement shows little. RPBE has no dispersion, so it binds large fragments too weakly, to the slab and to each other. A star marks what is adsorbed. Energies are electronic, with no zero-point energy unless they say so. PET-MAD ran with D3 dispersion. The slab is Ru64, with its lowest 32 atoms held, in a cell of 1.02 nm² by 25 Å, with a dipole correction. Its k-mesh is 2×2 shifted for structures and 3×3 shifted for energies, which are extrapolated from a Gaussian smearing of 0.2 eV. Each energy had a search for lower electronic states. rev-vdW-DF2's also tested for a magnet, and the other methods have spin only where it found one. In a bond or a structure the slab's atoms are marked (s) and the layer's (l), and z is from the slab's highest atom under the layer alone. Atoms count as bonded within 1.22 times the sum of their covalent radii plus 0.1 Å, and hollows of different stacking aren't told apart. Wavenumbers are with the slab held still, so by the reduced mass the stretch of a bond to one of its atoms is too low, by up to about half where that atom is much the lighter. The layer is held still too, so the stretch of a heavy atom's bond to one of its light atoms can be several times too low. The layer's copies are spectators, and whatever the equation names is added to them. Every structure has that same count, which stay whole on the slab but are arranged anew, and its energy is taken against the layer alone, as its own search arranged it, which needn't be the lowest way. What is added can squeeze the spectators into the rest of a small cell, which can cost more than on a wide face at this coverage. Only a metal atom that is added, bare or in a complex, may bond to spectators, and not if one of its ligands is their like. Any other bond to one counts as another species, and so as another step. Whether such a layer would form, or last at a process's temperature, isn't tested here.", "the_layer_alone_in_rev-vdW-DF2": {"copies_by_their_bonds": {"Cl to 2 Ru": 6, "Cl to 3 Ru": 1}}, "known_errors": ["Against 9 binding energies of H, O and small molecules on Ru, Rh and Ir, derived from measurements, the mean absolute error was 0.33 eV (29% of the mean size) in rev-vdW-DF2, 0.49 (43%) in r²SCAN+rVV10, 0.33 (29%) in optB88-vdW and 0.29 (25%) in RPBE. In rev-vdW-DF2, all of them were too strong. RPBE's error is mostly that of NH₃ and two alkanes, which it binds too weakly or not at all. In rev-vdW-DF2, 7 differences between them of over 0.2 eV (0.61 on average) were 25% off, and 100% had the right sign. So rev-vdW-DF2 missed our pass mark (0.2 eV and 25%, with differences under 50% off and 85% right in sign). Trends between faces are barely tested. No measured case had a halogen, a precursor or a large ligand, or was on Mo or a compound.", "That check is of clean faces. Among spectators only two values were checked, water's binding among O on Ru and CO's barrier to burning among O on Rh (with 0.44 of a layer, against the measured 0.5), and the mean absolute error was 0.18 eV (20% of the mean size) in rev-vdW-DF2, 0.33 (37%) in r²SCAN+rVV10, 0.18 (21%) in optB88-vdW and 0.27 (30%) in RPBE. These are too few for a pass.", "A lower arrangement may exist. A fragment that is no step's reactant has seldom had such a start.", "Of 161 random states and tops on covered faces, a search twice as long from another seed found one lower by over 0.1 eV for 29 (18%), by 1.12 eV at most, and only a higher one for 25. It found one for 1 of the 2 that had none.", "In 14 random cases with no spin in the narrower cells, VASP's r²SCAN+rVV10 gave the saddles' heights over their two ends within 0.008 eV of this program's on average (1.0% of their mean size), and 0.04 eV at worst."], "search": "The learned potential PET-MAD relaxed 56 starts, and then 32 changes to the lowest. The starts brought the free molecule down onto the layer or into a hole in it, or took its poses from the clean face, so a lower form may lie behind a barrier. Some were set aside, as it left the surface (2 starts). Another learned potential relaxed the lowest again. DFT relaxed 6 of the proposed structures.", "reaction": "H2(g) → H2*", "its_energy_eV": {"covered": {"rev-vdW-DF2": -0.06, "r²SCAN+rVV10": -0.04, "optB88-vdW": -0.07, "RPBE": 0.02, "range": "0.09 eV, of values near zero (0.03 eV without RPBE)", "signs": "too near zero to tell"}, "clean": {"rev-vdW-DF2": -0.52, "r²SCAN+rVV10": -0.69, "optB88-vdW": -0.44, "RPBE": -0.28}}, "rise_from_the_clean_face_eV": {"rev-vdW-DF2": 0.47, "r²SCAN+rVV10": 0.64, "optB88-vdW": 0.37, "RPBE": 0.3, "range": "0.34 eV, 76% of their mean size (0.27 eV without RPBE)", "signs": "agree"}, "in_rev-vdW-DF2": {"bonded": "it lies clear of the slab", "bonded_on_the_clean_face": "H to 1 Ru (×2)", "bonds_to_the_slab_Å": "none, and the nearest contact is 4.27 Å", "own_bonds_Å": {"H1–H2": 0.75}, "bader_charge_e": -0.0, "bader_charges_e": {"H1": 0.0, "H2": -0.0}, "work_function_eV": {"the_layer_alone": 5.51, "with_it": 5.5}, "wavenumbers_cm-1": "65i 62 102 117 147 4285", "to_the_nearest_spectators_Å": ["H1–Cl(l) 3.09", "H1–Cl(l) 3.51", "H2–Cl(l) 3.55"], "structure_Å": "H1 0.00 0.00 4.09; H2 -0.35 0.54 4.48; Cl(l) 0.62 -2.23 2.04; Cl(l) 1.07 2.58 1.96; Cl(l) -2.79 0.41 1.92"}, "notes": ["H2* is bound differently on the clean face (H to 1 Ru (×2)), so the two faces' values are of unlike states."], "doubts": ["Some of these results are doubtful; see the notes after them."], "notes_on_the_results": {"doubts": ["On PET-MAD 9 of 40 starts of H2* on the clean face broke up, so it may split as it lands. Its state is only the lowest that stayed whole."]}, "run_times": ["a search for a fragment's layers with the learned potential PET-MAD (77 atoms): 969 s on 16 vCPUs (AMD EPYC).", "anneals by molecular dynamics, and relaxations with a learned potential, and not DFT (71 atoms): 131 s on one shared H100.", "relaxations with a learned potential, and not DFT, 2 runs (71 to 73 atoms): 1 to 2 s each on one shared H100.", "rev-vdW-DF2 relaxation of a slab in our DFT code, 10 runs (71 to 73 atoms): 69 to 582 s each on 16 vCPUs (AMD EPYC, Intel Xeon).", "rev-vdW-DF2 single point on a slab in our DFT code, with a search for lower electronic states, 7 runs (71 to 73 atoms): 17 to 731 s each on 16 vCPUs (AMD EPYC, Intel Xeon).", "a search for a fragment's poses with the learned potential PET-MAD (66 atoms): 158 s on 16 vCPUs (AMD EPYC).", "a search for a fragment's poses among spectators with the learned potential PET-MAD (73 atoms): 326 s on 16 vCPUs (AMD EPYC).", "r²SCAN+rVV10 single point on a slab in our DFT code, with a search for lower electronic states, 4 runs (71 to 73 atoms): 113 to 155 s each on 16 vCPUs (AMD EPYC).", "optB88-vdW single point on a slab in our DFT code, with a search for lower electronic states, 4 runs (71 to 73 atoms): 39 to 121 s each on 16 vCPUs (AMD EPYC, Intel Xeon).", "RPBE single point on a slab in our DFT code, with a search for lower electronic states, 4 runs (71 to 73 atoms): 27 to 46 s each on 16 vCPUs (AMD EPYC).", "rev-vdW-DF2 force constants of an adsorbate by finite differences in our DFT code (73 atoms): 280 s on 16 vCPUs (AMD EPYC).", "rev-vdW-DF2 relaxation with a molecule's height held in our DFT code, with the learned potential PET-MAD choosing the steps, 2 runs (73 atoms): 228 to 687 s each on 16 vCPUs (AMD EPYC, Intel Xeon)."]}